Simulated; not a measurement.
{"formula": "Gd4NS3Cl3", "space_group": "P6_3mc", "property": "Mössbauer parameters", "of": {"nucleus": "155Gd"}, "method": {"name": "r²SCAN", "program": "dft", "known_error": "In our tests its isomer shifts missed 17 measured ones by 0.02 mm/s on average, of a range of 0.7."}, "notes": ["The parameters are for atoms at rest. Velocities are for the γ ray of 86.5 keV. The coupling is eQVzz, for the ground level's tabulated quadrupole moment Q of +1270 mb (Stone, IAEA, INDC(NDS)-0833, 2021). A site's number counts its element's sites in the structure's order.", "The isomer shift is against a source in SmPd₃, from the density at the nucleus by a straight line that is fitted to the measured shifts of 17 sites. Thirteen of those sites are in closely related silicides, and none is in an oxide. In our tests on three metals, Vzz was 0.4 to 1.6 times the measured one.", "Spin–orbit coupling is left out, which can move the gradients at and beside Gd. In our tests it moved some heavy elements' by next to nothing, and Bi's in Bi₂Se₃ by over half.", "The gradients are those of the magnetic state, whose order, uneven filling of the orbitals or slight distortion can give a site a gradient or an asymmetry that the structure's symmetry forbids.", "The remaining notes are on the crystal's structure and ground state.", "The gap in r²SCAN is typically 20 to 30% too narrow, by our tests.", "r²SCAN can choose the wrong magnetic order, or give one to a crystal that really has none."], "caution": "The crystal's structure or ground state is in some doubt; see the notes after the results.", "values": {"sites": {"Gd1": {"isomer_shift_mm_per_s": 0.56, "quadrupole_coupling_mm_per_s": -14.75, "Vzz_1e21_V_per_m2": -33.5, "asymmetry": 0.0, "Vzz_axis": "along c (towards a neighbouring N)"}, "Gd2": {"isomer_shift_mm_per_s": 0.57, "quadrupole_coupling_mm_per_s": -7.28, "Vzz_1e21_V_per_m2": -16.5, "asymmetry": 0.18, "Vzz_axis": "towards a neighbouring N"}}, "mean_isomer_shift_mm_per_s": 0.56}, "structure": {"cell": {"a": 9.133, "c": 6.701}, "sites": [["Gd", "2b", "1/3", "2/3", 0], ["Gd", "6c", 0.2029, 0.7971, 0.4617], ["N", "2b", "1/3", "2/3", 0.3421], ["S", "6c", 0.4667, 0.5333, 0.7435], ["Cl", "6c", 0.1293, 0.8707, 0.0755]], "relaxed_in": "r²SCAN", "starting_structure": "a guess, made by putting other elements into another crystal's structure, and relaxing or resizing it with learned potentials"}, "ground_state": {"method": "r²SCAN", "program": "dft", "energy_above_hull_meV_per_atom": 0, "magnetic_order": "antiferromagnetic", "kind_of_order_is_decided_in_this_method": false}, "notes_on_the_results": {"notes": ["No hyperfine field is given, since in our tests at Eu and Gd its contact part was 3 to 8 times the whole measured field.", "The remaining notes are on the crystal's structure and ground state.", "The magnetic order is undecided, since the lowest states are too close to rank with confidence.", "The gap depends on the order: in r²SCAN and on the same k-points, another state, with a net moment of 7.0 μB per formula unit, has a gap that is 0.05 eV narrower."]}, "run_times": {"this_property": ["r²SCAN single point with electric field gradients (22 atoms, 96 k-points, spin-polarised): 4.2 min on 16 vCPUs (Intel Xeon)."]}}